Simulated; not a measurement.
{"formula": "C10H15N3O8", "space_group": "P1", "property": "electric field gradients and quadrupole couplings", "method": {"name": "r²SCAN+rVV10", "program": "dft", "known_error": "In our tests on 74 crystals, 83 quadrupole couplings of various elements lay typically 10% from the measured ones, and within 25% four times in five, though small ones can be far off."}, "notes": ["The gradients are for atoms at rest. Vzz is the tensor's principal value of largest size. A coupling is the size of eQVzz/h, for the isotope's tabulated quadrupole moment Q (Stone, IAEA, INDC(NDS)-0833, 2021). A site's number counts its element's sites in the structure's order.", "Our tests had no ²H, and no ¹⁴N in a molecule. Where water or a CH₃, NH₃ or NH₄ group turns, a measured coupling is an average, and can be far smaller.", "The remaining notes are on the crystal's structure and ground state.", "In a crystal of molecules, the gap in r²SCAN+rVV10 was typically 35 to 45% narrower than by G₀W₀ in our tests."], "caution": "Some of these results are doubtful; see the notes after them.", "structure": {"cell": {"a": 5.199, "b": 7.636, "c": 8.178, "alpha": 71.05, "beta": 76.94, "gamma": 80.51}, "sites": [["C", "1a", 0, 0, 0], ["C", "1a", 0.0265, 0.0727, 0.1501], ["C", "1a", 0.5199, 0.4144, 0.2788], ["C", "1a", 0.5498, 0.1104, 0.333], ["C", "1a", 0.7328, 0.3396, 0.6309], ["C", "1a", 0.7794, 0.1713, 0.2237], ["C", "1a", 0.7991, 0.5409, 0.5776], ["C", "1a", 0.8457, 0.5731, 0.7451], ["C", "1a", 0.8764, 0.815, 0.0774], ["C", "1a", 0.9456, 0.7633, 0.6931], ["H", "1a", 0.0984, 0.9558, 0.2541], ["H", "1a", 0.1791, 0.1695, 0.0983], ["H", "1a", 0.2019, 0.4385, 0.765], ["H", "1a", 0.2072, 0.2642, 0.4451], ["H", "1a", 0.2663, 0.9039, 0.8079], ["H", "1a", 0.3486, 0.0989, 0.8276], ["H", "1a", 0.4, 0.8972, 0.9794], ["H", "1a", 0.4517, 0.5562, 0.2756], ["H", "1a", 0.4877, 0.9726, 0.3921], ["H", "1a", 0.6251, 0.6331, 0.5359], ["H", "1a", 0.6542, 0.5729, 0.8346], ["H", "1a", 0.8235, 1.0296, 0.6306], ["H", "1a", 0.8896, 0.4544, 0.1219], ["H", "1a", 0.8795, 0.1023, 0.9135], ["H", "1a", 0.9983, 0.5945, 0.3326], ["O", "1a", 0.0201, 0.4324, 0.8319], ["O", "1a", 0.0355, 0.6688, 0.0993], ["O", "1a", 0.0317, 0.5775, 0.4502], ["O", "1a", 0.1802, 0.784, 0.6729], ["O", "1a", 0.516, 0.3019, 0.731], ["O", "1a", 0.6291, 0.8231, 0.1219], ["O", "1a", 0.7541, 0.8993, 0.6714], ["O", "1a", 0.9035, 0.2226, 0.5753], ["N", "1a", 0.2694, 0.9732, 0.8966], ["N", "1a", 0.3931, 0.2637, 0.3644], ["N", "1a", 0.7523, 0.3613, 0.1924]], "relaxed_in": "r²SCAN+rVV10", "starting_structure": "a measured one from the Crystallography Open Database"}, "values": {"sites": {"C1": {"Vzz_1e21_V_per_m2": 3.32, "asymmetry": 0.37}, "C2": {"Vzz_1e21_V_per_m2": -1.24, "asymmetry": 0.75}, "C3": {"Vzz_1e21_V_per_m2": -2.46, "asymmetry": 0.19}, "C4": {"Vzz_1e21_V_per_m2": -2.4, "asymmetry": 0.41}, "C5": {"Vzz_1e21_V_per_m2": 4.04, "asymmetry": 0.43}, "C6": {"Vzz_1e21_V_per_m2": -2.12, "asymmetry": 0.64}, "C7": {"Vzz_1e21_V_per_m2": 3.03, "asymmetry": 0.37}, "C8": {"Vzz_1e21_V_per_m2": 2.82, "asymmetry": 0.5}, "C9": {"Vzz_1e21_V_per_m2": 3.8, "asymmetry": 0.18}, "C10": {"Vzz_1e21_V_per_m2": 4.04, "asymmetry": 0.77}, "H1": {"Vzz_1e21_V_per_m2": 2.64, "asymmetry": 0.03, "isotope": "2H", "quadrupole_coupling_size_MHz": 0.183, "highest_NQR_line_MHz": 0.139}, "H2": {"Vzz_1e21_V_per_m2": 2.69, "asymmetry": 0.07, "isotope": "2H", "quadrupole_coupling_size_MHz": 0.186, "highest_NQR_line_MHz": 0.143}, "H3": {"Vzz_1e21_V_per_m2": 3.49, "asymmetry": 0.15, "isotope": "2H", "quadrupole_coupling_size_MHz": 0.241, "highest_NQR_line_MHz": 0.19}, "H4": {"Vzz_1e21_V_per_m2": 2.38, "asymmetry": 0.15, "isotope": "2H", "quadrupole_coupling_size_MHz": 0.165, "highest_NQR_line_MHz": 0.129}, "H5": {"Vzz_1e21_V_per_m2": 2.73, "asymmetry": 0.05, "isotope": "2H", "quadrupole_coupling_size_MHz": 0.188, "highest_NQR_line_MHz": 0.144}, "H6": {"Vzz_1e21_V_per_m2": 2.44, "asymmetry": 0.04, "isotope": "2H", "quadrupole_coupling_size_MHz": 0.169, "highest_NQR_line_MHz": 0.128}, "H7": {"Vzz_1e21_V_per_m2": 2.52, "asymmetry": 0.08, "isotope": "2H", "quadrupole_coupling_size_MHz": 0.174, "highest_NQR_line_MHz": 0.134}, "H8": {"Vzz_1e21_V_per_m2": 2.79, "asymmetry": 0.07, "isotope": "2H", "quadrupole_coupling_size_MHz": 0.193, "highest_NQR_line_MHz": 0.148}, "H9": {"Vzz_1e21_V_per_m2": 2.94, "asymmetry": 0.1, "isotope": "2H", "quadrupole_coupling_size_MHz": 0.203, "highest_NQR_line_MHz": 0.157}, "H10": {"Vzz_1e21_V_per_m2": 2.57, "asymmetry": 0.05, "isotope": "2H", "quadrupole_coupling_size_MHz": 0.177, "highest_NQR_line_MHz": 0.135}, "H11": {"Vzz_1e21_V_per_m2": 2.62, "asymmetry": 0.06, "isotope": "2H", "quadrupole_coupling_size_MHz": 0.181, "highest_NQR_line_MHz": 0.138}, "H12": {"Vzz_1e21_V_per_m2": 1.66, "asymmetry": 0.16, "isotope": "2H", "quadrupole_coupling_size_MHz": 0.114, "highest_NQR_line_MHz": 0.09}, "H13": {"Vzz_1e21_V_per_m2": 2.77, "asymmetry": 0.14, "isotope": "2H", "quadrupole_coupling_size_MHz": 0.191, "highest_NQR_line_MHz": 0.15}, "H14": {"Vzz_1e21_V_per_m2": 2.69, "asymmetry": 0.06, "isotope": "2H", "quadrupole_coupling_size_MHz": 0.186, "highest_NQR_line_MHz": 0.142}, "H15": {"Vzz_1e21_V_per_m2": 3.47, "asymmetry": 0.14, "isotope": "2H", "quadrupole_coupling_size_MHz": 0.24, "highest_NQR_line_MHz": 0.188}, "O1": {"Vzz_1e21_V_per_m2": 16.4, "asymmetry": 1.0, "isotope": "17O", "quadrupole_coupling_size_MHz": 10.1, "highest_NQR_line_MHz": 2.69}, "O2": {"Vzz_1e21_V_per_m2": -13.0, "asymmetry": 0.47, "isotope": "17O", "quadrupole_coupling_size_MHz": 8.02, "highest_NQR_line_MHz": 2.31}, "O3": {"Vzz_1e21_V_per_m2": 16.3, "asymmetry": 1.0, "isotope": "17O", "quadrupole_coupling_size_MHz": 10.1, "highest_NQR_line_MHz": 2.66}, "O4": {"Vzz_1e21_V_per_m2": -14.1, "asymmetry": 0.16, "isotope": "17O", "quadrupole_coupling_size_MHz": 8.7, "highest_NQR_line_MHz": 2.6}, "O5": {"Vzz_1e21_V_per_m2": -12.3, "asymmetry": 0.56, "isotope": "17O", "quadrupole_coupling_size_MHz": 7.61, "highest_NQR_line_MHz": 2.16}, "O6": {"Vzz_1e21_V_per_m2": -14.1, "asymmetry": 0.37, "isotope": "17O", "quadrupole_coupling_size_MHz": 8.7, "highest_NQR_line_MHz": 2.54}, "O7": {"Vzz_1e21_V_per_m2": 12.0, "asymmetry": 0.01, "isotope": "17O", "quadrupole_coupling_size_MHz": 7.41, "highest_NQR_line_MHz": 2.22}, "O8": {"Vzz_1e21_V_per_m2": -10.4, "asymmetry": 0.91, "isotope": "17O", "quadrupole_coupling_size_MHz": 6.45, "highest_NQR_line_MHz": 1.73}, "N1": {"Vzz_1e21_V_per_m2": 2.6, "asymmetry": 0.13, "Vzz_axis": "towards a neighbouring C", "isotope": "14N", "quadrupole_coupling_size_MHz": 1.28, "highest_NQR_line_MHz": 1.0}, "N2": {"Vzz_1e21_V_per_m2": 3.06, "asymmetry": 0.76, "Vzz_axis": "at 88° to the line to its nearest atom, an H", "isotope": "14N", "quadrupole_coupling_size_MHz": 1.51, "highest_NQR_line_MHz": 1.42}, "N3": {"Vzz_1e21_V_per_m2": -2.93, "asymmetry": 0.94, "Vzz_axis": "at 89° to the line to its nearest atom, an H", "isotope": "14N", "quadrupole_coupling_size_MHz": 1.45, "highest_NQR_line_MHz": 1.43}}}, "ground_state": {"method": "r²SCAN+rVV10", "program": "dft", "energy_above_hull_meV_per_atom": 161, "magnetic_order": "none"}, "notes_on_the_results": {"notes": ["By Löwdin's projections, N1's p orbital along the axis of Vzz holds 1.26 electrons, and the two across it 1.42 each on average; N2's p orbital along the axis of Vzz holds 1.18 electrons, and the two across it 1.39 each on average; N3's p orbital along the axis of Vzz holds 1.44 electrons, and the two across it 1.26 each on average. These counts move charge from anions to cations, so they compare only between sites with like neighbours, and to about 0.03 electron. In our tests such counts followed large changes of a gradient, but not always those of about 10%.", "Where the asymmetry is near 1, Vzz's sign and axis say little.", "The remaining notes are on the crystal's structure and ground state.", "Its volume ends 6% smaller than in the measured structure from which it began. The calculation leaves out thermal and zero-point expansion."]}, "run_times": {"this_property": ["r²SCAN+rVV10 single point with electric field gradients (36 atoms, 140 k-points): 18 s on 16 vCPUs (AMD EPYC).", "r²SCAN+rVV10 single point (36 atoms, 140 k-points): 32 s on 16 vCPUs (AMD EPYC).", "Together these used 13 vCPU-minutes."]}}